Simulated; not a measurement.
{"formula": "Ce2SiO4Se", "space_group": "Pbcm", "property": "electronic permittivity and Born charges", "method": {"name": "HSE06 perturbation theory, with the ions held, on the structure from r²SCAN+U (U = 1 eV on Ce), in its magnetic order and averaged over that order's domains", "program": "dft", "known_error": "In our tests of HSE06 on 15 magnetic insulators, beside four in which it gave no value or didn't finish, the electronic permittivity was typically 6% from the measured one, and no crystal's mean error was much over 10%, except in two compounds of Eu, whose values were 20 and 51% too high."}, "notes": ["The structure's stability wasn't tested in HSE06.", "The remaining notes are on the crystal's structure and ground state.", "In our tests on UO₂, CeO₂ and CeF₃, the gap in r²SCAN+U was about 1 to 3 eV too narrow (against the measured gaps in Chen and Kaltsoyannis, J. Phys. Chem. C 126, 11426, 2022; Lukens et al., Chemical Science, 2023; and Itoh et al., Journal of Luminescence, 2009).", "r²SCAN+U can choose the wrong magnetic order, or give one to a crystal that really has none."], "caution": "Some of these results are doubtful; see the notes after them.", "structure": {"cell": {"a": 6.251, "b": 7.281, "c": 11.154}, "sites": [["Ce", "4c", 0.106, 0.25, 0], ["Ce", "4d", 0.3741, 0.5357, 0.25], ["Si", "4c", 0.611, 0.25, 0], ["O", "8e", 0.2329, 0.5775, 0.0325], ["O", "8e", 0.4515, 0.2324, 0.6162], ["Se", "4d", 0.0797, 0.8956, 0.25]], "relaxed_in": "r²SCAN+U (U = 1 eV on Ce)", "starting_structure": "a measured one from the Crystallography Open Database"}, "values": {"electronic_permittivity": null, "refractive_index": null, "principal_refractive_indices": null, "birefringence": null, "reflectance_below_the_gap": null, "electronic_polarisability_Å3_per_formula_unit": null, "electronic_permittivity_tensor": null, "born_charges_e": null}, "ground_state": {"method": "r²SCAN+U", "program": "dft", "energy_above_hull_meV_per_atom": 0, "magnetic_order": "ferromagnetic", "kind_of_order_is_decided_in_this_method": false}, "notes_on_the_results": {"notes": ["The numbers that follow are only as calculated, and are too unsure to count as results. The response to a field didn't converge with the k-points of our usual mesh, and a run on a finer one gave no result.", "Electronic permittivity ε∞, with the ions held: 4.79 along a, 4.71 along b and 4.74 along c, with a mean of 4.74. Well below the gap and above the vibrations, the mean gives a refractive index of 2.178, and the birefringence is 0.018.", "Born charges in e, as means over directions: Ce1 +4.29, Ce2 +4.26, Si +3.40 (principal values +2.73, +3.65 and +3.82), O1 −2.38 (principal values −2.79, −2.40 and −1.95), O2 −2.43 (principal values −2.90, −2.54 and −1.84), Se −2.33 (principal values −2.69, −2.29 and −2.01).", "The remaining notes are on the crystal's structure and ground state.", "The magnetic order is undecided, since the lowest states are too close to rank with confidence.", "An order of the f orbitals shifts atoms by up to 0.06 Å, which is averaged out in the structure that is given."]}, "run_times": {"this_property": ["HSE06 single point (32 atoms, 12 k-points, spin-polarised): 22 min on 16 vCPUs (AMD EPYC).", "HSE06 DFPT permittivity and Born charges with their ground state (32 atoms, 12 k-points, spin-polarised): 4.6 h on 32 vCPUs (Intel Xeon).", "PBEsol+U single point, with its SCF unconverged (32 atoms, 16 k-points, spin-polarised): 14 min on 4 vCPUs (Intel Xeon).", "PBEsol+U single point, 2 runs (32 atoms, spin-polarised): 2.1 min (72 k-points) and 16 min (16 k-points) on 16 vCPUs.", "PBEsol+U single point (32 atoms, 16 k-points, spin-polarised): 3.3 min on 4 vCPUs (Intel Xeon).", "PBEsol+U search for the lowest filling of the orbitals (32 atoms, 8 k-points, spin-polarised, light settings): 25 min on 4 vCPUs (Intel Xeon).", "PBEsol+U single point with band energies, 3 runs (32 atoms, 72 k-points, spin-polarised): from 1.9 min (bands at 19 k-points) to 7.2 min (bands at 74 k-points) on 16 vCPUs, summing to 14 min.", "PBEsol+U DFPT permittivity and Born charges with their ground state, with its SCF unconverged, 2 runs (32 atoms, 12 k-points, spin-polarised): 13 to 20 min each on 16 vCPUs.", "HSE06 DFPT permittivity and Born charges with their ground state, unfinished (32 atoms, 48 k-points, spin-polarised): 14 h on 32 vCPUs (Intel Xeon).", "Together these used 605 vCPU-hours."]}}